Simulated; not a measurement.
{"formula": "Sr2LuOsO6", "space_group": "P2_1/c", "property": "refractive index and optical absorption", "method": {"name": "r²SCAN by independent particles, moved to HSE06's gap, without excitons, local fields, phonons or spin–orbit coupling", "program": "dft", "known_error": "We have no test on magnets, and in our tests on 54 other crystals with direct gaps over 1.2 eV, it missed the refractive index measured below the gap by 3% on average."}, "notes": ["Spin–orbit coupling, which is left out, may change the gap and this spectrum.", "r²SCAN puts lutetium's filled 4f level too high, so it may form the valence top here or mix into it, where a real crystal's doesn't.", "The onsets share the error of HSE06's gap. In our one test on a magnet of a 4d or 5d metal HSE06's gap was about 2 eV wider than the measured one, and in 44 magnetic insulators of 3d metals it missed by 0.7 eV on average.", "Coordinates of k are in the reciprocal axes of the conventional cell.", "The remaining notes are on the crystal's structure and ground state.", "The magnetic orders were compared without spin–orbit coupling, which is strong on Os, and can change which is lowest.", "r²SCAN can choose the wrong magnetic order, or give one to a crystal that really has none."], "caution": "Some of these results are doubtful; see the notes after them.", "structure": {"cell": {"a": 5.745, "b": 5.763, "c": 9.934, "beta": 125.12}, "sites": [["Sr", "4e", 0.2564, 0.0285, 0.7507], ["Lu", "2a", 0, 0, 0], ["Os", "2d", 0.5, 0, 0.5], ["O", "4e", 0.1982, 0.0133, 0.2632], ["O", "4e", 0.2646, 0.7051, 0.0338], ["O", "4e", 0.3316, 0.2295, 0.0347]], "relaxed_in": "r²SCAN", "starting_structure": "a guess, made by putting other elements into another crystal's structure, and relaxing or resizing it with learned potentials"}, "values": {"refractive_index_at_long_wavelengths": 2.17, "electronic_permittivity": 4.72, "refractive_index_at_589_nm": 2.3, "refractive_index_at_589_nm_by_polarisation": {"along b": 2.28, "at 6° from a": 2.28, "nearly perpendicular to the ab plane": 2.36}, "birefringence_at_long_wavelengths": 0.042, "birefringence_at_589_nm": 0.084, "abbe_number": null, "onset_of_direct_absorption_at_1_per_μm_eV": 2.79, "onset_above_band_gap_eV": 0.66, "onset_of_direct_absorption_at_10_per_μm_eV": 2.97, "direct_absorption_at_589_nm_per_μm": 0, "efficiency_of_an_ideal_solar_cell_0.5_μm_thick_by_direct_absorption_percent": 6.4}, "ground_state": {"method": "r²SCAN", "program": "dft", "energy_above_hull_meV_per_atom": 0, "magnetic_order": "antiferromagnetic"}, "notes_on_the_results": {"notes": ["Every transition is moved up by 1.23 eV, which makes the least direct gap 2.36 eV, as in HSE06. The band gap in HSE06 is 2.13 eV, and without phonons nothing is absorbed between the two.", "The transition across r²SCAN's least direct gap, at the zone-boundary point k = (0, 0, 0.5), is weak: its Kane energy 2|p|²/m is 0.02 eV, as a mean over polarisations. No transition at that point up to 3.0 eV higher has a mean Kane energy of 1 eV.", "Direct absorption that is under 1 per μm, but can still matter in a thick piece, begins at the least direct gap of 2.36 eV.", "Some polarisation reaches 1 per μm at 2.76 eV, and at 2.85 eV all of them do, a spread of 0.09 eV. The first polarisation lies at 11° from c and the last perpendicular to the bc plane, 78° apart.", "Up to 9 eV, the mean ε₂, smoothed by 0.1 eV, has peaks of 5.3 at 3.1 eV, 5.3 at 5.2 eV and 2.2 at 5.9 eV.", "The mean index rises by 0.1733 from 656 to 486 nm, for an Abbe number of 7.5, which doesn't count, since the crystal absorbs at or near those wavelengths.", "Sunlight (AM1.5G) offers 11.9 mA/cm² above the band gap of 2.13 eV, of which a film 500 nm thick on a mirror, with no reflection at its front, absorbs 3.8 by direct transitions. With only the radiative loss of a perfect absorber with that gap, a film's efficiency would be 6.4%. That is as uncertain as the absorption near the edge.", "The shift exceeds the gap that it corrects, so the strength of the absorption near the edge is uncertain. Where that absorption is strong, the index is uncertain too, even at long wavelengths. In a magnet one shift for all transitions is crude, and those within an ion's own shell, which colour many such crystals, are missing. If p, d or f levels of Os form a band edge, spin–orbit coupling mixes them, which can brighten a weak or forbidden transition, though not one that parity forbids, and can shrink the spread between polarisations.", "The remaining notes are on the crystal's structure and ground state.", "Without a U, the gap in r²SCAN of a compound with moments on an open d shell can be several times too narrow."]}, "run_times": {"this_property": ["HSE06 single point with band energies (20 atoms, 36 k-points, bands at 7 k-points, spin-polarised): 1.8 min on 16 vCPUs (Intel Xeon).", "r²SCAN single point with independent-particle optics (20 atoms, 150 k-points, 75-point k-mesh for the optics, 196 bands, k·p interpolation between the k-points, spin-polarised): 2.2 min on 16 vCPUs (Intel Xeon).", "r²SCAN single point with independent-particle optics (20 atoms, 150 k-points, 1 k-point for the optics, 66 empty bands, spin-polarised): 1.7 min on 16 vCPUs (Intel Xeon).", "Together these used 92 vCPU-minutes."]}}